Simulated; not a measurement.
{"formula": "C8H16Cl5NbO2", "space_group": "P-1", "property": "refractive index and optical absorption", "method": {"name": "r²SCAN+rVV10 by independent particles, moved to HSE06's gap, without excitons, local fields, phonons or spin–orbit coupling", "program": "dft", "known_error": "In our tests on three crystals of molecules or rare-gas atoms the refractive index was 6 to 9% too high, partly because their relaxed cells are denser than the measured ones."}, "notes": ["The onsets rest on HSE06's gap, which is too narrow in such crystals, and leave out excitons, which lower a real edge and so take back much of that error, or reverse it. In our two tests, that gap lay 0.3 and 0.4 eV above the measured edge of absorption.", "Coordinates of k are in the reciprocal axes of the conventional cell.", "The remaining notes are on the crystal's structure and ground state.", "In a crystal of molecules, the gap in r²SCAN+rVV10 was typically 35 to 45% narrower than by G₀W₀ in our tests."], "values": {"refractive_index_at_long_wavelengths": 1.81, "electronic_permittivity": 3.29, "refractive_index_at_589_nm": 1.88, "refractive_index_at_589_nm_by_polarisation": {"at 51° from b": 1.8, "at 38° from a": 1.85, "at 14° from c": 1.98}, "birefringence_at_long_wavelengths": 0.144, "birefringence_at_589_nm": 0.177, "abbe_number": 16, "onset_of_direct_absorption_at_1_per_μm_eV": 3.57, "onset_above_band_gap_eV": 0.05, "onset_of_direct_absorption_at_10_per_μm_eV": 4.07, "direct_absorption_at_589_nm_per_μm": 0, "efficiency_of_an_ideal_solar_cell_0.5_μm_thick_by_direct_absorption_percent": 0.9}, "structure": {"cell": {"a": 6.539, "b": 8.752, "c": 13.491, "alpha": 86.42, "beta": 89.29, "gamma": 76.56}, "sites": [["Nb", "2i", 0.1531, 0.2199, 0.2275], ["H", "2i", 0.0055, 0.2901, 0.8393], ["H", "2i", 0.0562, 0.0925, 0.8011], ["H", "2i", 0.1002, 0.887, 0.9684], ["H", "2i", 0.1918, 0.6779, 0.9781], ["H", "2i", 0.2158, 0.1415, 0.8959], ["H", "2i", 0.2259, 0.6046, 0.4553], ["H", "2i", 0.2204, 0.7879, 0.5079], ["H", "2i", 0.2177, 0.2461, 0.5669], ["H", "2i", 0.2128, 0.4481, 0.872], ["H", "2i", 0.349, 0.7978, 0.9159], ["H", "2i", 0.3779, 0.5856, 0.3012], ["H", "2i", 0.4041, 0.6225, 0.5514], ["H", "2i", 0.4072, 0.1654, 0.477], ["H", "2i", 0.4063, 0.0751, 0.5994], ["H", "2i", 0.4332, 0.3063, 0.9154], ["H", "2i", 0.4698, 0.4801, 0.8487], ["C", "2i", 0.1258, 0.1831, 0.828], ["C", "2i", 0.1892, 0.7849, 0.9312], ["C", "2i", 0.3221, 0.6786, 0.4835], ["C", "2i", 0.3823, 0.1871, 0.5552], ["C", "2i", 0.3756, 0.3927, 0.8539], ["C", "2i", 0.3832, 0.3125, 0.7607], ["C", "2i", 0.4755, 0.7174, 0.4103], ["C", "2i", 0.4819, 0.6611, 0.3174], ["O", "2i", 0.0895, 0.7758, 0.8412], ["O", "2i", 0.2654, 0.2145, 0.7493], ["Cl", "2i", 0.0168, 0.4295, 0.3317], ["Cl", "2i", 0.0952, 0.0395, 0.3561], ["Cl", "2i", 0.2095, 0.4136, 0.0992], ["Cl", "2i", 0.3134, 0.01, 0.1219], ["Cl", "2i", 0.5041, 0.2072, 0.2823]], "relaxed_in": "r²SCAN+rVV10", "starting_structure": "a measured one from the Crystallography Open Database"}, "ground_state": {"method": "r²SCAN+rVV10", "program": "dft", "energy_above_hull_meV_per_atom": 90, "magnetic_order": "none"}, "notes_on_the_results": {"notes": ["Every transition is moved up by 0.83 eV, which makes the least direct gap 3.55 eV, as in HSE06. The band gap in HSE06 is 3.52 eV, and without phonons nothing is absorbed between the two.", "The transition across r²SCAN+rVV10's least direct gap, at a point near k = (0.44, 0.57, 0.15), is weak: its Kane energy 2|p|²/m is 0.04 eV, as a mean over polarisations. That is summed over the 2 transitions within about 0.03 eV of the lowest. The first transition at that point whose mean Kane energy is 1 eV or more lies 1.52 eV higher.", "Some polarisation reaches 1 per μm at 3.55 eV, and at 4.18 eV all of them do, a spread of 0.63 eV. The first polarisation lies at 29° from b and the last at 28° from a, 79° apart.", "Up to 11 eV, the mean ε₂, smoothed by 0.1 eV, has 5 peaks, of which the lowest in energy and the most prominent are 5.1 at 4.4 eV, 3.8 at 5.1 eV, 2.3 at 6.9 eV and 3.3 at 7.9 eV."]}, "run_times": {"this_property": ["HSE06 single point with band energies (64 atoms, 12 k-points, bands at 7 k-points): 39 s on 32 vCPUs (AMD EPYC).", "r²SCAN+rVV10 single point with independent-particle optics (64 atoms, 30 k-points, 288 bands, k·p interpolation between the k-points): 59 s on 16 vCPUs (AMD EPYC).", "r²SCAN+rVV10 single point with independent-particle optics (64 atoms, 30 k-points, 1 k-point for the optics, 104 empty bands): 40 s on 16 vCPUs (AMD EPYC).", "Together these used 47 vCPU-minutes."]}}